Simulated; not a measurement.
{"film": "amorphous In–Zn oxide (In:Zn = 1:5)", "defect": "one N in place of an O", "series": "N atoms in place of O in amorphous In–Zn oxide (In:Zn = 1:5), from site to site", "method": "Plane-wave PAW DFT in our DFT code, at the one k-point (¼, ¼, ¼) and at the film's own fixed lattice. r²SCAN found the structures, with the middle of a smooth cutoff at 330 eV in the searches and then at 540 eV. HSE06, DD-PBE0 and HISS are single points at those structures, at 510 eV. DD-PBE0 has 1/ε∞ = 0.253 of exact exchange, by the film's calculated ε∞, and HISS is a double range-separated hybrid. An even number of electrons was relaxed without spin, and then tested for a lower magnetic state in r²SCAN, but not in the hybrids. \"HSE06, relaxed\" is no single point, but has each structure converged again in HSE06. At each charge DFT relaxed starting structures about the site. Where a first round of those gave a form of the wanted sort, with an even number of electrons, a learned potential proposed more. The lowest form of that sort was taken, which needn't be the lowest in the cell. Where hops were searched, it then settled, step by step, into any lower minimum that it reaches with its charge kept, either over less than 0.2 eV or, if that minimum is no hop away, by a way no higher than its lowest hop. The film wasn't annealed about it. At −1 it's the ion N³⁻ at the chosen O's site, or within 2.5 Å of it. At 0 that N has one hole, and at +1 it's bonded to a neighbouring O, wherever the two then lie. A lone N with two holes, or one that is bonded to several O, wasn't searched. A single hole counts as trapped if two atoms have at least 0.45 of its spin in r²SCAN, by Hirshfeld's moments. r²SCAN tends to spread a hole, and to distort the film too little about it. It may find none where a hybrid would, and the hybrids' single points may bind one too weakly. That, or a missed form, would make the correlation energy U too low. A formation energy has the Fermi level at the same method's conduction edge, counts N from ½N₂ and O from ½O₂ at rest, and has Kumagai and Oba's correction for a charge's images. A level (q/q′) is the Fermi level at which those charges' lowest forms tie. Unless they say otherwise, levels are counted from the same method's conduction edge in the perfect cell, with its atoms at rest, so a positive one is in the band. The valence edge is that cell's highest filled level, and a level under it means that the holes would rather be in the band. Two charges' forms may lie at different places, and what is calculated from both then includes the energy of that move. The edges are from a 2×2×2 mesh through Γ. Electrons that spread over more than a quarter of the atoms are the band's, and give no value. Atoms' charges and spins, lengths and harmonic wavenumbers are r²SCAN's, the last with all but the defect's own atoms held. A free energy adds the ideal gases, those atoms' modes and an O₂'s spin states, less the chosen O's three modes for each O of the film that those atoms include or replace, and no other change in the film's vibrations or edges. To see whether the glass itself had relaxed, each of r²SCAN's forms was undone and relaxed, which can miss a gain. A form one hop away wasn't, and may include one. It's the end of a hop that was recorded, and others may end lower. In, Ga and Zn count as bonded to O, F or N within 2.65, 2.35 and 2.5 Å, and to Cl within 0.35 more. Two anions are bonded within 2.1 Å, or 2.3 with Cl. A metal's count of O leaves out an added O₂. Its bond to O is broken or made if it passes that length by 0.15 Å on both sides. Coordinates are in Å from the middle of the defect's anions, or from the O that has most of a lone hole, as are a form's distances to the chosen site and to other forms. The film's change leaves out any atom that is added or taken out, with its bonds.", "film's_making": "The film is modelled by 6 cubic, periodic and stoichiometric cells of 150 atoms, with no surface and no hydrogen of their own. A learned potential cooled each from a melt, at 30 K/ps from 1,900 to 700 K, at no pressure. Most compositions were cooled more slowly, but those like this one then tend to crystallise. 2 more of this film's cells were dropped for beginning to crystallise. r²SCAN relaxed the cells to zero pressure, though a cube keeps a shear stress of about 1 GPa, and aged them: it put a vacancy (neutral, and +2) or a proton at each O, or a hydride beside each metal atom, relaxed, undid that and relaxed again, and kept any form that was over 0.04 eV lower with no O–O or metal–metal bond. A wider search can still find lower ones. A sputtered or ALD film isn't made so, and its structure may differ.", "known_errors": "At 30 sites of ten such defects in three compositions, r²SCAN's search was repeated with up to twice the starts and other random shakes. Of their 55 forms, 51 kept their energy within 0.05 eV. The other four differed by 0.3 to 0.5 eV (20 to 35% of r²SCAN's mean gap), two each way, so a search can miss a lower form. In cells four times as large, relaxed again in r²SCAN at the lower cutoff and with no new search, 55 formation energies moved by 0.13 eV, and 39 levels by 0.12 (root mean squares; both about 9% of that gap). Those of charged added O, of two holes and of two trapped electrons moved by up to 0.5. At the same structures, 16 r²SCAN levels differed in VASP by 0.04 eV, and 47 formation energies by 0.08 (root mean squares; 3 and 6% of that gap). From each method's conduction edge, 27 two-electron levels of added O, and of N, F or Cl in an O's place, lay on average 0.60 eV higher in r²SCAN than in the RPA with G₀W₀'s edge, and 0.42 higher in HSE06 (20 and 14% of G₀W₀'s gap). DD-PBE0's and HISS's differed from the RPA's by 2 and 4% of it (root mean squares).", "lab_check": "No energy or level of this defect in an amorphous film was compared with a measurement, so those and their trends with composition are unchecked. In crystals, the enthalpies of making Zn₃N₂, GaN and InN from their metals' oxides and N₂, with O₂ given off, were compared with measured ones, at 298 K and with r²SCAN's harmonic modes. HSE06's were 8% too low (0.39 eV for each N; a root mean square), which misses our bar of 0.2 eV, DD-PBE0's 8%, r²SCAN's 6% and HISS's 3%. HSE06's changes between metals were off by 22% of the measured changes, within our bar of 50%. In crystalline ZnO, the (0/−1) level's depth under the conduction edge was compared with a measured optical threshold. HSE06's was 45% too shallow (0.95 eV), which misses our bar of 0.3 eV, r²SCAN's 72%, DD-PBE0's 30% and HISS's 27%, though a threshold can overstate a level's depth. There HSE06 puts most of the neutral form's hole on N, as is observed. The level's change between oxides is unchecked. HSE06's gap of amorphous InGaZnO₄ is 21% under measured ones, and DD-PBE0's and HISS's are 8 to 9% over.", "cell": {"atoms": "In12 Zn60 O78", "side_Å": 12.29, "film's_density_g/cm³": 5.92}, "site": "cell 4, site 113 (Zn4), an O that was chosen at random, apart from its cell's others", "that_O_in_the_perfect_film": {"its_metals_(and_how_many_O_each_has)": "Zn at 1.94 Å (4 O), Zn at 1.94 Å (4 O), Zn at 2.03 Å (4 O), Zn at 2.14 Å (5 O)", "Bader_charge_e": -1.3, "electron's_potential_energy_over_the_mean_at_O_eV": 0.49, "atoms_within_3.5_Å_of_it_xyz": "O 0.00 0.00 0.00; Zn 1.62 0.76 0.74; Zn 0.19 -0.16 -1.93; Zn -1.28 1.50 -0.49; Zn -1.77 -0.95 0.76; O -2.66 0.04 -0.65; O -0.67 -2.62 1.03; O -1.46 -0.01 2.54; In 0.27 -1.24 2.64; O 1.20 0.72 2.62; O -0.87 -1.72 -2.38; O -0.91 1.74 -2.35; O 3.05 -0.52 0.31; O 1.62 2.66 0.08; O -1.44 2.73 0.96; O 1.79 0.53 -2.65; Zn -0.52 -3.18 -1.11; Zn 2.40 2.00 -1.57"}, "cell's_gap_eV": {"r²SCAN": 0.86, "HSE06": 1.97, "DD-PBE0": 2.69, "HISS": 2.86, "HSE06, relaxed": 2.02}, "calculated_static_permittivity_in_the_correction": 12.1, "charges": [{"charge": "+1", "starting_structures": "33, of which 3 shared their charge with a band, or had no bond to hold it", "it_is": "N bonded to an O", "bonds": ["O–N at 1.628 Å"], "its_anions": [{"atom": "O", "its_metals_(and_how_many_O_each_has)": "Zn at 2.03 Å (4 O), Zn at 2.04 Å (3 O), Zn at 2.17 Å (4 O)", "Bader_charge_e": -0.94}, {"atom": "N", "its_metals_(and_how_many_O_each_has)": "Zn at 2.02 Å (2 O), Zn at 2.07 Å (3 O), Zn at 2.14 Å (3 O), In at 2.49 Å (5 O)", "Bader_charge_e": -0.91}], "from_the_chosen_site_Å": 2.32, "film's_change": {"furthest_move": "Zn by 0.66 Å", "move_over_0.5_Å": "1 Zn", "bonds_broken": "1 Zn–O"}, "atoms_within_3.5_Å_xyz": "O 0.77 0.24 0.13; N -0.77 -0.24 -0.13; Zn -0.59 1.71 0.53; Zn 0.21 -1.81 -1.21; Zn 1.31 -1.16 1.48; Zn -1.58 0.11 -1.95; In -1.79 -0.60 2.11; Zn 2.45 1.55 -0.26; O 1.02 -2.71 0.29; O -1.03 1.44 2.33; O -0.06 -1.46 2.85; O -0.46 1.19 -3.00; Zn 0.12 2.71 -2.00; O 0.75 -1.51 -3.01; O -0.60 3.38 -0.31; Zn 1.55 0.36 -3.10", "its_own_atoms'_wavenumbers_cm⁻¹": [604, 487, 410, 383, 264, 237], "formation_energy_eV": {"r²SCAN": 5.46, "HSE06": 5.71, "DD-PBE0": 6.04, "HISS": 6.35, "HSE06, relaxed": 5.73}, "of_which_the_images'_correction_in_r²SCAN_eV": 0.13, "to_add_for_a_free_energy_eV": {"against": "1 bar of N₂ and 0.2 bar of O₂", "100 °C": -0.11}}, {"charge": "0", "starting_structures": "9, of which 1 shared their charge with a band, or had no bond to hold it", "its_anions": [{"atom": "N", "its_metals_(and_how_many_O_each_has)": "Zn at 1.91 Å (2 O), Zn at 2.04 Å (3 O), Zn at 2.05 Å (3 O), In at 2.42 Å (5 O)", "Bader_charge_e": -1.21, "spin": 0.59}], "atoms_with_at_least_0.1_of_the_hole's_spin": [{"atom": "N", "its_metals_(and_how_many_O_each_has)": "Zn at 1.91 Å (2 O), Zn at 2.04 Å (3 O), Zn at 2.05 Å (3 O), In at 2.42 Å (5 O)", "Bader_charge_e": -1.21, "spin": 0.59, "is_the_defect's_own_atom": true}], "from_the_chosen_site_Å": 0.41, "film's_change": {"furthest_move": "Zn by 0.60 Å", "move_over_0.5_Å": "2 Zn", "bonds_broken": "2 Zn–O", "bonds_made": "1 Zn–O"}, "atoms_within_3.5_Å_xyz": "N 0.00 0.00 0.00; Zn 0.28 -0.31 -1.87; Zn -1.29 1.49 -0.54; Zn 1.59 1.12 0.66; In 0.08 -0.88 2.25; Zn -2.22 -0.92 0.73; O -1.03 -2.49 0.73; O 0.98 1.10 2.47; O -2.78 0.19 -0.75; O 2.90 -0.20 0.16; O -1.73 0.25 2.34; O 1.33 2.88 -0.15; O -1.05 -1.51 -2.59; O 1.47 0.77 -2.83; Zn -0.81 -2.99 -1.28; O -1.63 2.94 0.75; O -1.18 2.33 -2.29; Zn 2.47 -2.19 -1.09", "formation_energy_eV": {"r²SCAN": 4.79, "HSE06": 5.05, "DD-PBE0": 5.07, "HISS": 5.3}}, {"charge": "−1", "starting_structures": "25", "it_is": "a nitride ion", "its_anions": [{"atom": "N", "its_metals_(and_how_many_O_each_has)": "Zn at 1.91 Å (2 O), Zn at 1.97 Å (3 O), Zn at 2.03 Å (3 O), Zn at 2.15 Å (4 O), In at 2.36 Å (5 O)", "Bader_charge_e": -1.5}], "from_the_chosen_site_Å": 0.37, "film's_change": {"furthest_move": "Zn by 0.60 Å", "move_over_0.5_Å": "2 Zn", "bonds_broken": "2 Zn–O", "bonds_made": "1 Zn–O"}, "atoms_within_3.5_Å_xyz": "N 0.00 0.00 0.00; Zn 0.38 -0.31 -1.85; Zn 1.59 1.05 0.52; Zn -1.19 1.53 -0.61; Zn -1.92 -0.77 0.57; In 0.23 -0.85 2.19; O -0.92 -2.54 0.68; O -1.58 0.30 2.37; O -2.74 0.28 -0.87; O 1.16 1.12 2.43; O 3.04 -0.26 0.09; O -0.95 -1.50 -2.64; O 1.47 2.92 -0.21; Zn -0.69 -2.97 -1.30; O 1.59 0.75 -2.86; O -1.51 2.97 0.71; Zn 2.58 -2.08 -1.06; O -1.03 2.35 -2.37", "its_own_atoms'_wavenumbers_cm⁻¹": [595, 533, 417], "highest_filled_Kohn–Sham_level,_where_it's_over_the_valence_edge_and_lies_at_the_defect,_from_the_conduction_edge_eV": {"r²SCAN": -0.24, "HSE06": -1.19, "DD-PBE0": -1.9, "HISS": -1.91, "HSE06, relaxed": -1.25}, "formation_energy_eV": {"r²SCAN": 4.59, "HSE06": 4.45, "DD-PBE0": 4.16, "HISS": 4.43, "HSE06, relaxed": 4.41}, "of_which_the_images'_correction_in_r²SCAN_eV": 0.11, "to_add_for_a_free_energy_eV": {"against": "1 bar of N₂ and 0.2 bar of O₂", "100 °C": -0.06}}], "between_the_charges'_forms_in_r²SCAN_Å": {"+1 and 0": 2.0, "+1 and −1": 2.1, "0 and −1": 0.1}, "levels_from_the_conduction_edge_eV": {"(+1/−1)": {"r²SCAN": -0.44, "HSE06": -0.63, "DD-PBE0": -0.94, "HISS": -0.96, "HSE06, relaxed": -0.66}, "(+1/0)": {"r²SCAN": -0.67, "HSE06": -0.66, "DD-PBE0": -0.98, "HISS": -1.05}, "(0/−1)": {"r²SCAN": -0.21, "HSE06": -0.6, "DD-PBE0": -0.9, "HISS": -0.86}}, "those_levels_over_the_valence_edge_eV": {"(+1/−1)": {"r²SCAN": 0.43, "HSE06": 1.35, "DD-PBE0": 1.75, "HISS": 1.91, "HSE06, relaxed": 1.36}, "(+1/0)": {"r²SCAN": 0.2, "HSE06": 1.31, "DD-PBE0": 1.71, "HISS": 1.81}, "(0/−1)": {"r²SCAN": 0.66, "HSE06": 1.38, "DD-PBE0": 1.79, "HISS": 2.0}}, "correlation_energy_U,_the_second_electron's_level_less_the_first's_eV": {"r²SCAN": 0.46, "HSE06": 0.06, "DD-PBE0": 0.07, "HISS": 0.19}, "stablest_of_these_charges_at_the_conduction_edge,_before_any_hop": {"r²SCAN": "−1", "HSE06": "−1", "DD-PBE0": "−1", "HISS": "−1", "HSE06, relaxed": "−1"}, "those_methods_agree_on_it": true, "formation_energy_of_this_site's_bare_vacancy,_before_any_settling_elsewhere,_by_charge_eV": {"+2": {"r²SCAN": 2.26, "HSE06": 2.43, "DD-PBE0": 3.07, "HISS": 3.25, "HSE06, relaxed": 2.5}, "0": {"r²SCAN": 3.36, "HSE06": 3.19, "DD-PBE0": 3.21, "HISS": 3.64, "HSE06, relaxed": 3.18}}, "energy_of_filling_it_from_½N₂,_with_electrons_at_the_conduction_edge_eV": {"from charge 0 to −1": {"r²SCAN": 1.23, "HSE06": 1.26, "DD-PBE0": 0.95, "HISS": 0.79, "HSE06, relaxed": 1.23}, "from charge +2 to −1": {"r²SCAN": 2.32, "HSE06": 2.03, "DD-PBE0": 1.09, "HISS": 1.18, "HSE06, relaxed": 1.91}}, "notes": ["At charge 0, relaxing in HSE06 led to another structure, with a move of 0.5 Å, so that has no value.", "At charge −1, in r²SCAN, the highest filled level lies over the conduction edge or within 0.3 eV of it, so in a larger cell the band may take its electrons."], "note_on_the_runs": "A run of rough relaxations has up to four, with the time of all and the steps of the longest.", "run_times": ["rough r²SCAN relaxations of a search, in our DFT code, 28 runs (150 atoms): 82 to 1,139 s each on 4 vCPUs (AMD EPYC, Intel Xeon).", "relaxations with a learned potential, and not DFT, 2 runs (150 atoms): 5 to 6 s each on one shared H100.", "r²SCAN relaxation and single point, in our DFT code, 3 runs (150 atoms): 320 to 698 s each on 8 vCPUs (Intel Xeon).", "single points in HSE06, DD-PBE0, HISS, with the search for lower states, in our DFT code, 3 runs (150 atoms): 40 to 128 s each on one H100.", "HSE06 relaxation and single point, in our DFT code, 3 runs (150 atoms): 21 to 47 s each on one H100.", "r²SCAN force constants by finite differences, in our DFT code, 3 runs (150 atoms): 238 to 330 s each on 8 vCPUs (AMD EPYC, Intel Xeon).", "the molecule N₂ in each method, with its modes, in our DFT code (2 atoms): 181 s on 8 vCPUs (AMD EPYC).", "the molecule O₂ in each method, in our DFT code (2 atoms): 44 s on one H200.", "rough r²SCAN relaxations of a search, in our DFT code (150 atoms): 9 s on one H200.", "r²SCAN relaxation and single point, in our DFT code (150 atoms): 10 s on one H200.", "single points in HSE06, DD-PBE0, HISS, with the search for lower states, in our DFT code (150 atoms): 34 s on one H200.", "HSE06 relaxation and single point, in our DFT code (150 atoms): 20 s on one H200.", "single points in r²SCAN, HSE06, DD-PBE0, HISS, with the search for lower states, in our DFT code (150 atoms): 89 s on one H200.", "single points in HSE06, with the search for lower states, in our DFT code (150 atoms): 38 s on one H200."]}